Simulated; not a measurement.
{"formula": "Hf2Fe2Ir2ZnAl", "space_group": "P-4m2", "property": "electric field gradients and quadrupole couplings", "method": {"name": "r²SCAN", "program": "dft", "known_error": "These runs use the DFT code's usual PAW data, as the ground state did."}, "notes": ["The gradients are for atoms at rest. Vzz is the tensor's principal value of largest size. A coupling is the size of eQVzz/h, for the isotope's tabulated quadrupole moment Q (Stone, IAEA, INDC(NDS)-0833, 2021). A site's number counts its element's sites in the structure's order.", "Spin–orbit coupling is left out, which can move the gradients at and beside Hf and Ir. In our tests it moved some heavy elements' by next to nothing, and Bi's in Bi₂Se₃ by over half.", "The gradients are those of the magnetic state, whose order, uneven filling of the orbitals or slight distortion can give a site a gradient or an asymmetry that the structure's symmetry forbids. Where it makes a site's atoms differ, the largest is given. An NQR line leaves out the hyperfine field of that order, which would split it.", "The remaining notes are on the crystal's structure and ground state.", "r²SCAN puts the magnetic metals Cr, Fe and Co too low in energy beside many of their compounds, so one that has been made can seem unstable, most of all where that element is among its competing phases.", "r²SCAN can give a metal moments that are too large, or that the real one lacks, and can choose the wrong order."], "caution": "Some of these results are doubtful; see the notes after them.", "structure": {"cell": {"a": 4.471, "c": 6.041}, "sites": [["Hf", "1a", 0, 0, 0], ["Hf", "1c", 0.5, 0.5, 0.5], ["Fe", "2g", 0, 0.5, 0.251], ["Ir", "2g", 0, 0.5, 0.7409], ["Zn", "1b", 0.5, 0.5, 0], ["Al", "1d", 0, 0, 0.5]], "relaxed_in": "r²SCAN", "starting_structure": "a calculated one from the Open Quantum Materials Database"}, "values": {"sites": {"Hf1": {"Vzz_1e21_V_per_m2": -4.18, "asymmetry": 0.0, "isotope": "177Hf", "quadrupole_coupling_size_MHz": 341, "highest_NQR_line_MHz": 73.1}, "Hf2": {"Vzz_1e21_V_per_m2": 7.52, "asymmetry": 0.0, "isotope": "177Hf", "quadrupole_coupling_size_MHz": 613, "highest_NQR_line_MHz": 131}, "Fe": {"Vzz_1e21_V_per_m2": -7.15, "asymmetry": 0.07}, "Ir": {"Vzz_1e21_V_per_m2": 3.25, "asymmetry": 0.38, "Vzz_axis": "at right angles to c", "isotope": "191Ir", "quadrupole_coupling_size_MHz": 64.1, "highest_NQR_line_MHz": 32.8}, "Zn": {"Vzz_1e21_V_per_m2": 0.63, "asymmetry": 0.0, "isotope": "67Zn", "quadrupole_coupling_size_MHz": 1.85, "highest_NQR_line_MHz": 0.554}, "Al": {"Vzz_1e21_V_per_m2": -0.27, "asymmetry": 0.0, "isotope": "27Al", "quadrupole_coupling_size_MHz": 0.962, "highest_NQR_line_MHz": 0.289}}}, "ground_state": {"method": "r²SCAN", "program": "dft", "energy_above_hull_meV_per_atom": 146, "magnetic_order": "antiferromagnetic"}, "notes_on_the_results": {"notes": ["At Ir, a coarser mesh of k-points changes the gradient by 11%.", "By Löwdin's projections in the DFT code, Ir's d orbitals hold 8.10 electrons, and dxy + dx²−y² − (dxz + dyz)/2 − dz² is −0.02, with z along the axis of Vzz. These counts move charge from anions to cations, so they compare only between sites with like neighbours, and to about 0.03 electron. A positive imbalance makes Vzz more positive, but uneven p orbitals, which aren't counted, often outweigh it.", "The gradient at Ir is less sure than the known error says.", "At Hf1, Hf2, Fe, Zn and Al, a coarser mesh of k-points may change the gradient by up to a quarter, or by 0.04 × 10²¹ V/m² where it is small."]}, "run_times": {"this_property": ["r²SCAN single point with electric field gradients (16 atoms, 768 k-points, spin-polarised): 1.9 min on 16 vCPUs (Intel Xeon).", "r²SCAN single point with electric field gradients on a coarser k-mesh as a check (16 atoms, 384 k-points, spin-polarised): 4.2 min on 4 vCPUs (Intel Xeon).", "r²SCAN single point (16 atoms, 384 k-points, spin-polarised): 86 s on 16 vCPUs (Intel Xeon).", "Together these used 70 vCPU-minutes."]}}